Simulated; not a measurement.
{"formula": "NbNi6Cu5", "space_group": "P2/m", "property": "plasma frequency and Fermi velocity", "method": {"name": "r²SCAN", "program": "The DFT code and BoltzTraP2 26.3.1", "known_error": "In our tests on 28 metals, its plasma frequencies missed the measured ones by 13% in the median and were mostly too high, most of all in the magnets Fe and FeSn, at 1.7 and 2.6 times the measured."}, "notes": ["BoltzTraP2 interpolated the bands from 1110 irreducible k-points. The sums over the Fermi surface are at 300 K, without spin–orbit coupling. The plasma frequency is Drude's, unscreened. All electrons are taken to have one mean free path λ, which isn't calculated. Correlations that make electrons heavier are left out."], "values": {"plasma_frequency_eV": 3.47, "rms_fermi_velocity_1e5_m_per_s": 3.42, "resistivity_times_mean_free_path_1e-16_ohm_m2": 15.6, "lowest_plasma_frequency_eV": 2.81, "highest_plasma_frequency_eV": 4.45, "resistivity_times_mean_free_path_along_best_axis_1e-16_ohm_m2": 10.0, "resistivity_times_mean_free_path_along_worst_axis_1e-16_ohm_m2": 22.5}, "structure": {"cell": {"a": 4.282, "b": 5.205, "c": 6.159, "beta": 94.26}, "sites": [["Nb", "1a", 0, 0, 0], ["Ni", "2j", 0.5, 0.2574, 0], ["Ni", "4o", 0.1538, 0.2531, 0.3356], ["Cu", "1b", 0, 0.5, 0], ["Cu", "2m", 0.3503, 0, 0.6634], ["Cu", "2n", 0.3443, 0.5, 0.6684]], "relaxed_in": "r²SCAN", "starting_structure": "a calculated one from the Alexandria database"}, "ground_state": {"method": "r²SCAN", "program": "dft", "energy_above_hull_meV_per_atom": 81, "magnetic_order": "none"}, "notes_on_the_results": {"notes": ["The plasma frequency is 4.45 eV at 9° from the normal to the bc plane, 2.89 along b and 2.81 at 9° from c, with a root mean square of 3.47. On their own k-mesh, these sums have 0.45 states per eV and atom at the Fermi level.", "The resistivity times λ is 10.0 × 10⁻¹⁶ Ω m² at 9° from the normal to the bc plane, 20.8 at 9° from c and 22.5 along b, with a harmonic mean of 15.6."]}, "run_times": {"this_property": ["r²SCAN single point with band energies, 6 runs (12 atoms, 324 k-points): from 15 s (bands at 165 k-points) to 41 s (bands at 555 k-points) on 16 vCPUs (Intel Xeon), summing to 2.7 min.", "BoltzTraP2, band interpolation and Boltzmann transport, 3 runs (12 atoms): from 5 s (8 bands, 424 irreducible k-points) to 8 s (9 bands, 1,110 irreducible k-points) on 4 vCPUs (AMD EPYC), summing to 19 s.", "Together these used 44 vCPU-minutes."]}}